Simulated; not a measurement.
{"formula": "CaV2O6", "space_group": "C2/m", "property": "surface energy and band edges", "of": {"face": "(2 0 -1)", "termination": "O, with V at 1.59 Å beneath it as cut"}, "method": {"name": "r²SCAN on a slab, with HSE06 for the band edges that are marked so", "program": "dft", "known_error": "In our tests on ten faces, ionisation energies were on average 0.4 eV off in HSE06 and 0.8 in r²SCAN, and up to 1.1 and 1.7 too low (MgO), and seven faces' affinities 0.3 and 0.4 eV off on average, and up to 0.9 and 1.2; the surface energy is untested."}, "notes": ["The band edges are the crystal's own, and leave out the face's states in the gap.", "The cut isn't flat, but goes round some atoms.", "The cut breaks 7.1 Ca–O (2.33 Å) bonds per nm², for the two new faces together.", "The slab is bare and stoichiometric. A learned potential (PET-OMat) chose its cut and starting positions, from which r²SCAN relaxed it, with its middle held. A reconstruction may have been missed.", "The remaining notes are on the crystal's structure and ground state.", "In our tests on thirteen oxides of pentavalent V, the gap in r²SCAN was from 13% narrower than the measured one to 30% wider, and more often wider."], "caution": "The crystal's structure or ground state is in some doubt; see the notes after the results.", "values": {"surface_energy_J_per_m2": 0.44, "ionisation_energy_eV": 8.92, "electron_affinity_eV": 5.72, "ionisation_energy_hse06_eV": 9.72, "electron_affinity_hse06_eV": 5.21, "gap_at_face_eV": 2.83, "filled_surface_states_above_valence_top_eV": 0.37, "tensile_surface_stress_averaged_over_directions_N_per_m": 0.1, "outer_atoms_move_out_from_slab_middle_A": {"O": -0.06}}, "structure": {"cell": {"a": 10.114, "b": 3.636, "c": 7.132, "beta": 103.49}, "sites": [["Ca", "2a", 0, 0, 0], ["V", "4i", 0.2363, 0, 0.6712], ["O", "4i", 0.0903, 0, 0.7284], ["O", "4i", 0.246, 0, 0.3964], ["O", "4i", 0.3601, 0, 0.8739]], "relaxed_in": "r²SCAN", "starting_structure": "a calculated one from the Materials Project", "slab": {"atoms": 45, "thickness_A": 22.7, "surface_cell": {"a": 3.64, "b": 7.93, "gamma": 76.7}}}, "ground_state": {"method": "r²SCAN", "program": "dft", "energy_above_hull_meV_per_atom": 0, "magnetic_order": "none"}, "notes_on_the_results": {"notes": ["The remaining notes are on the crystal's structure and ground state.", "Only estimates put some other structures of this formula higher, so one may still be lower. They rest partly on a stored DFT result in the DFT code's r²SCAN, and partly on a structure that a learned potential relaxed, and DFT didn't."]}, "run_times": {"this_property": ["The learned potential PET-OMat, first guess at the structure, which DFT may not use (9 atoms): 9 s on 4 vCPUs (Intel Xeon).", "The learned potential PET-OMat, screening and relaxations of candidate slabs, 3 runs (at most 128 atoms): from 67 s (1 face) to 5.8 min (14 faces) on 16 vCPUs, summing to 8.4 min.", "r²SCAN relaxation in a fixed cell, 6 runs (cell with vacuum): from 73 s (27 atoms, 15 k-points, 5 steps) to 5.8 min (81 atoms, 6 k-points, 9 steps) on 16 vCPUs, summing to 16 min.", "r²SCAN single point, 7 runs: from 5 s (9 atoms, 108 k-points) to 1.8 min (54 atoms, 4 k-points, cell with vacuum) on 4 vCPUs, summing to 2.8 min.", "r²SCAN single point, 5 runs (cell with vacuum): from 14 s (36 atoms, 12 k-points) to 46 s (54 atoms, 12 k-points) on 16 vCPUs, summing to 3.0 min.", "r²SCAN single point with band energies, 3 runs (cell with vacuum): from 87 s (45 atoms, 18 k-points, bands at 32 k-points) to 2.9 min (81 atoms, 6 k-points, bands at 17 k-points) on 16 vCPUs, summing to 5.8 min.", "r²SCAN single point with band energies, 2 runs (9 atoms, bands at 1 k-point): 3 s (50 k-points) and 3 s (60 k-points) on 4 vCPUs (AMD EPYC).", "HSE06 single point with band energies (9 atoms, 50 k-points, bands at 4 k-points): 18 s on 16 vCPUs (AMD EPYC).", "HSE06 single point, 3 runs (cell with vacuum): from 3.1 min (27 atoms, 8 k-points) to 12 min (54 atoms, 4 k-points) on 16 vCPUs (Intel Xeon), summing to 21 min.", "Together these used 15 vCPU-hours.", "These runs were for 3 cuts of its faces together."]}}